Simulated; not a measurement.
{"material": "amorphous Al₀.₉Si₀.₁N₁.₀₃ on InAlAs₂", "family": "amorphous insulators on silicon, germanium and other cubic channels", "design": {"channel": "InAlAs2", "host": "Al", "guest": "Si", "share": 0.1, "nitrogen": 1}, "what": "one cell of amorphous Al₀.₉Si₀.₁N₁.₀₃", "formula": "Al59N67Si6", "method": "Quenched from the melt with the learned potential PET-MAD, which also gave the vibrations, and relaxed with its cell in r²SCAN (our DFT code). The gap with vibrations is from one snapshot, so its difference from the gap at rest is noisy. A gap is at Γ. It passes over one filled level for every 20 anions, and up to as many empty ones that are spread over fewer than ten atoms. Our DFT code is version 0.2.0, and VASP is version 6.6.1, in our patched build r10. PET-MAD gives forces in two ways, as the gradient of its energy and by a quicker direct prediction, which needn't agree with it. This cell was quenched with the gradient, and the glasses in the method's own check against measurements with the direct forces. The optical permittivity is from r²SCAN in VASP.", "check_against_measurements": {"summary": "This method failed its check, against internal photoemission from one group on 12 channels and photoemission from seven groups on silicon. Between channels, a change in the insulator's conduction edge over the channel's valence edge was 0.68 eV off (root mean square), where 0.5 was allowed and predicting no change gives 0.70. A change of insulator was 0.69 eV off for electrons, against 0.64, and 0.87 for holes, against 0.92. Without silica, both were about twice as far off as predicting no change. Against internal photoemission, the conduction edges of insulators other than silica lay 0.5 eV too low on silicon, on average, and 0.5 eV too high on germanium. Barriers for holes were 0.7 eV too high on average, and Al₂O₃'s and HfO₂'s on silicon 0.9 to 2.3 eV too high. Nine of the alloy channels weren't compared, SiGe among them. The channel's gap, which the barrier for electrons subtracts, is unchecked, as are the density, the permittivity and the bonds.", "properties": {}}, "caveats": ["By our own rule, a cell is partly crystallised if its cations' strongest Bragg peak is over half a perfect crystal's. Glassy ones have 0.15 to 0.4 of it, and some lie between.", "The hybrid's gaps of these glasses can miss those of real films by about 2 eV either way. Silica's is 9.9 eV against a measured 8.9 (Afanas'ev and Stesmans, 2000)."], "quench_ps": 13.8, "partly_crystallised": false, "density_g_cm3": 3.074, "optical_permittivity_zz": 4.41, "gap_ev": {"r2scan": 2.985, "hse06": 3.75, "dielectric_dependent_pbe0": 4.297, "dielectric_dependent_pbe0_with_vibrations": 4.172}, "cations": {"Al": {"anions_around": 4.068, "median_bond_angstrom": 1.901}, "Si": {"anions_around": 4.0, "median_bond_angstrom": 1.724}}, "largest_force_left_ev_angstrom": 0.024, "structure_from_learned_potential": {"lattice_angstrom": [[11.352, 0.0, 0.0], [0.0, 11.352, 0.0], [0.0, 0.0, 11.352]], "sites_fractional": [["Si", 0.3487, 0.6897, 0.749], ["N", 0.3429, 0.4581, 0.3926], ["N", 0.79, 0.8287, 0.9644], ["Al", 0.4393, 0.0252, 0.567], ["Al", 0.4543, 0.5516, 0.4922], ["Al", 0.8806, 0.1664, 0.966], ["N", 0.3669, 0.8265, 0.8038], ["N", 0.1764, 0.59, 0.23], ["Al", 0.6236, 0.0073, 0.3936], ["N", 0.5964, 0.6461, 0.4632], ["Al", 0.4845, 0.5418, 0.9513], ["Al", 0.7978, 0.1975, 0.4577], ["N", 0.0103, 0.4388, 0.7399], ["Al", 0.7141, 0.9362, 0.5913], ["Al", 0.1921, 0.5218, 0.375], ["N", 0.6251, 0.707, 0.7305], ["Al", 0.7459, 0.8672, 0.1187], ["Al", 0.1514, 0.7332, 0.3334], ["N", 0.2925, 0.7319, 0.0349], ["Al", 0.7893, 0.7256, 0.7062], ["Al", 0.603, 0.6367, 0.137], ["Al", 0.3376, 0.0988, 0.9724], ["N", 0.846, 0.3871, 0.9343], ["Al", 0.2357, 0.16, 0.2035], ["N", 0.992, 0.7782, 0.3458], ["N", 0.9408, 0.6802, 0.6322], ["Al", 0.3752, 0.4427, 0.7187], ["N", 0.7161, 0.7314, 0.2152], ["N", 0.5497, 0.9095, 0.6045], ["N", 0.8651, 0.5477, 0.3848], ["N", 0.7483, 0.5145, 0.6362], ["N", 0.1496, 0.8813, 0.6603], ["N", 0.113, 0.4002, 0.4593], ["N", 0.7542, 0.0976, 0.8789], ["N", 0.5046, 0.3044, 0.245], ["Al", 0.7198, 0.5222, 0.475], ["N", 0.1575, 0.5062, 0.9655], ["Al", 0.5989, 0.5424, 0.7257], ["Al", 0.1465, 0.502, 0.8001], ["Al", 0.0636, 0.1479, 0.3878], ["Al", 0.743, 0.16, 0.7299], ["N", 0.2801, 0.8039, 0.2707], ["Al", 0.6183, 0.0537, 0.9598], ["Al", 0.7177, 0.3557, 0.6402], ["N", 0.9525, 0.6557, 0.1077], ["N", 0.9835, 0.0226, 0.779], ["N", 0.5255, 0.897, 0.3176], ["N", 0.0437, 0.7773, 0.8918], ["N", 0.9753, 0.4102, 0.1914], ["Al", 0.636, 0.7729, 0.3542], ["N", 0.3635, 0.0622, 0.2519], ["Al", 0.0611, 0.7662, 0.7253], ["Si", 0.0822, 0.1348, 0.806], ["N", 0.5481, 0.6924, 0.9935], ["Al", 0.5978, 0.2437, 0.3557], ["Al", 0.5384, 0.7439, 0.5936], ["N", 0.9488, 0.025, 0.0018], ["N", 0.2277, 0.4595, 0.6596], ["Al", 0.453, 0.2723, 0.0946], ["N", 0.8435, 0.2842, 0.7068], ["N", 0.5064, 0.1754, 0.9697], ["Al", 0.3647, 0.9164, 0.3432], ["N", 0.3802, 0.055, 0.7163], ["N", 0.3492, 0.2597, 0.5489], ["Al", 0.5161, 0.2851, 0.5714], ["N", 0.012, 0.2363, 0.8925], ["N", 0.4136, 0.4328, 0.0564], ["N", 0.4719, 0.6073, 0.2278], ["Al", 0.6465, 0.7757, 0.8902], ["Al", 0.3041, 0.2047, 0.7015], ["N", 0.1397, 0.6454, 0.4682], ["N", 0.0967, 0.8946, 0.113], ["Al", 0.527, 0.2892, 0.8484], ["Al", 0.9654, 0.4107, 0.3675], ["N", 0.2193, 0.2196, 0.3586], ["Al", 0.4896, 0.9864, 0.1717], ["N", 0.5174, 0.1298, 0.4637], ["Al", 0.4877, 0.933, 0.759], ["N", 0.069, 0.1215, 0.2146], ["Al", 0.2587, 0.9472, 0.7595], ["Si", 0.7463, 0.4994, 0.9319], ["Al", 0.8282, 0.605, 0.2094], ["Al", 0.9859, 0.7948, 0.1836], ["Al", 0.7599, 0.0916, 0.1895], ["N", 0.3596, 0.3156, 0.8212], ["N", 0.0125, 0.0099, 0.4722], ["N", 0.8781, 0.9479, 0.2132], ["N", 0.8249, 0.6116, 0.8498], ["Al", 0.2555, 0.8702, 0.1193], ["N", 0.6017, 0.2462, 0.7067], ["N", 0.5036, 0.4518, 0.6148], ["N", 0.7842, 0.0866, 0.5845], ["Al", 0.3255, 0.6634, 0.1833], ["Al", 0.9704, 0.6621, 0.468], ["N", 0.8348, 0.217, 0.119], ["Al", 0.4379, 0.4514, 0.2335], ["Al", 0.068, 0.9391, 0.9319], ["Si", 0.0016, 0.0096, 0.1378], ["N", 0.5677, 0.917, 0.8906], ["Al", 0.8335, 0.3811, 0.0946], ["Al", 0.2824, 0.3736, 0.9763], ["N", 0.3802, 0.6756, 0.5949], ["Al", 0.1791, 0.6794, 0.9348], ["N", 0.7121, 0.1295, 0.3337], ["N", 0.141, 0.2038, 0.6828], ["N", 0.2861, 0.2286, 0.0663], ["N", 0.6467, 0.0019, 0.1158], ["N", 0.9337, 0.2497, 0.3804], ["N", 0.3799, 0.9535, 0.0487], ["N", 0.1913, 0.6608, 0.7594], ["N", 0.7318, 0.5162, 0.0944], ["Al", 0.9634, 0.2469, 0.2129], ["Al", 0.927, 0.0052, 0.6307], ["Al", 0.1593, 0.9583, 0.528], ["N", 0.3071, 0.9916, 0.4753], ["Al", 0.223, 0.6124, 0.5978], ["N", 0.7416, 0.8852, 0.4358], ["N", 0.8166, 0.8841, 0.7048], ["Al", 0.1043, 0.357, 0.6262], ["Si", 0.9284, 0.3346, 0.818], ["Si", 0.2623, 0.3343, 0.4494], ["N", 0.6805, 0.3353, 0.4737], ["N", 0.4075, 0.5717, 0.8146], ["N", 0.611, 0.4576, 0.8723], ["Al", 0.0714, 0.5284, 0.1164], ["Al", 0.358, 0.1374, 0.4001], ["N", 0.195, 0.0429, 0.8817], ["Al", 0.8974, 0.9113, 0.3783], ["Al", 0.9052, 0.7115, 0.9555], ["Al", 0.8441, 0.9588, 0.8608], ["Al", 0.4284, 0.8174, 0.9635], ["Al", 0.8925, 0.5407, 0.7076]]}, "structure_after_r2scan": {"lattice_angstrom": [[11.192, -0.134, 0.075], [-0.134, 11.505, 0.109], [0.075, 0.109, 11.325]], "sites_fractional": [["Si", 0.3476, 0.6912, 0.7491], ["N", 0.3443, 0.4582, 0.3931], ["N", 0.7906, 0.8284, 0.9637], ["Al", 0.4392, 0.0229, 0.5654], ["Al", 0.4536, 0.5535, 0.4924], ["Al", 0.8801, 0.1637, 0.967], ["N", 0.3636, 0.8265, 0.8035], ["N", 0.1749, 0.5892, 0.2339], ["Al", 0.6208, 0.0052, 0.3938], ["N", 0.5987, 0.6466, 0.4631], ["Al", 0.4827, 0.5426, 0.9503], ["Al", 0.796, 0.1941, 0.4567], ["N", 0.0095, 0.4423, 0.7409], ["Al", 0.7146, 0.9357, 0.5919], ["Al", 0.1927, 0.5203, 0.3787], ["N", 0.6289, 0.7052, 0.7283], ["Al", 0.7459, 0.8677, 0.1174], ["Al", 0.1502, 0.7281, 0.3325], ["N", 0.2908, 0.7325, 0.0361], ["Al", 0.794, 0.7297, 0.7076], ["Al", 0.6022, 0.638, 0.1354], ["Al", 0.3381, 0.0986, 0.9743], ["N", 0.8427, 0.3884, 0.9325], ["Al", 0.2364, 0.1583, 0.2047], ["N", 0.992, 0.7784, 0.3482], ["N", 0.9401, 0.6829, 0.6326], ["Al", 0.3747, 0.4453, 0.7209], ["N", 0.7169, 0.7305, 0.2142], ["N", 0.5482, 0.9079, 0.6047], ["N", 0.8656, 0.5453, 0.3832], ["N", 0.751, 0.5098, 0.6363], ["N", 0.1486, 0.8837, 0.6614], ["N", 0.1129, 0.3969, 0.4602], ["N", 0.7545, 0.0973, 0.8776], ["N", 0.5035, 0.3058, 0.2462], ["Al", 0.7193, 0.5228, 0.4756], ["N", 0.1565, 0.5071, 0.9673], ["Al", 0.6038, 0.5412, 0.723], ["Al", 0.1473, 0.5033, 0.8019], ["Al", 0.0621, 0.1471, 0.3872], ["Al", 0.7436, 0.1598, 0.7285], ["N", 0.2795, 0.8034, 0.2704], ["Al", 0.6161, 0.0533, 0.9582], ["Al", 0.7266, 0.3533, 0.6382], ["N", 0.9543, 0.6576, 0.1094], ["N", 0.9842, 0.0256, 0.7801], ["N", 0.5249, 0.8953, 0.3156], ["N", 0.0463, 0.7805, 0.8925], ["N", 0.974, 0.4085, 0.1908], ["Al", 0.6356, 0.7738, 0.3528], ["N", 0.3646, 0.0627, 0.2514], ["Al", 0.062, 0.7661, 0.7261], ["Si", 0.0823, 0.1378, 0.8072], ["N", 0.5467, 0.6921, 0.9918], ["Al", 0.5965, 0.2396, 0.3544], ["Al", 0.541, 0.7441, 0.5933], ["N", 0.9468, 0.0249, 0.0032], ["N", 0.2278, 0.4617, 0.6604], ["Al", 0.4528, 0.2723, 0.0956], ["N", 0.8511, 0.2814, 0.7033], ["N", 0.5075, 0.1761, 0.971], ["Al", 0.3627, 0.917, 0.3427], ["N", 0.3824, 0.0554, 0.7145], ["N", 0.3539, 0.2597, 0.545], ["Al", 0.52, 0.2932, 0.5713], ["N", 0.012, 0.2381, 0.8934], ["N", 0.4131, 0.4313, 0.0573], ["N", 0.47, 0.6056, 0.2273], ["Al", 0.6464, 0.7769, 0.8881], ["Al", 0.3078, 0.2046, 0.7003], ["N", 0.1389, 0.6416, 0.4694], ["N", 0.0955, 0.8972, 0.1121], ["Al", 0.5291, 0.2918, 0.8489], ["Al", 0.9648, 0.4081, 0.366], ["N", 0.22, 0.2188, 0.359], ["Al", 0.4891, 0.9865, 0.1706], ["N", 0.5175, 0.1254, 0.461], ["Al", 0.4869, 0.9332, 0.758], ["N", 0.0674, 0.1211, 0.2155], ["Al", 0.2572, 0.9495, 0.7602], ["Si", 0.7458, 0.5005, 0.9325], ["Al", 0.8267, 0.6032, 0.2096], ["Al", 0.9822, 0.7964, 0.1855], ["Al", 0.7602, 0.0891, 0.1886], ["N", 0.3607, 0.3155, 0.8206], ["N", 0.0112, 0.009, 0.4729], ["N", 0.877, 0.9459, 0.2152], ["N", 0.8264, 0.6137, 0.8507], ["Al", 0.2543, 0.868, 0.1189], ["N", 0.6048, 0.2507, 0.7074], ["N", 0.5031, 0.4555, 0.6152], ["N", 0.784, 0.086, 0.5854], ["Al", 0.3249, 0.6639, 0.1841], ["Al", 0.9688, 0.6602, 0.4688], ["N", 0.8345, 0.2167, 0.1172], ["Al", 0.4366, 0.4506, 0.2327], ["Al", 0.0673, 0.9405, 0.9336], ["Si", 0.0015, 0.0101, 0.1383], ["N", 0.5679, 0.9161, 0.8889], ["Al", 0.8334, 0.3796, 0.0933], ["Al", 0.2819, 0.3703, 0.9765], ["N", 0.381, 0.6771, 0.5948], ["Al", 0.1779, 0.6796, 0.9351], ["N", 0.7117, 0.1282, 0.3318], ["N", 0.1432, 0.208, 0.6842], ["N", 0.2855, 0.2266, 0.0657], ["N", 0.6479, 0.9998, 0.1133], ["N", 0.934, 0.2481, 0.3789], ["N", 0.3805, 0.9528, 0.0477], ["N", 0.1885, 0.6609, 0.7585], ["N", 0.7317, 0.5154, 0.0943], ["Al", 0.9633, 0.2463, 0.2118], ["Al", 0.9284, 0.0075, 0.6321], ["Al", 0.157, 0.955, 0.526], ["N", 0.306, 0.99, 0.4743], ["Al", 0.2223, 0.6125, 0.5991], ["N", 0.7393, 0.8854, 0.4368], ["N", 0.8184, 0.886, 0.7051], ["Al", 0.1032, 0.358, 0.6284], ["Si", 0.9282, 0.3351, 0.8187], ["Si", 0.2633, 0.3324, 0.4483], ["N", 0.6786, 0.333, 0.4738], ["N", 0.4026, 0.5732, 0.8158], ["N", 0.609, 0.4595, 0.8723], ["Al", 0.0714, 0.5299, 0.1184], ["Al", 0.3589, 0.1367, 0.3999], ["N", 0.196, 0.046, 0.882], ["Al", 0.8978, 0.9095, 0.3803], ["Al", 0.9051, 0.713, 0.9571], ["Al", 0.8435, 0.9604, 0.8608], ["Al", 0.4277, 0.8186, 0.9629], ["Al", 0.8928, 0.5439, 0.7108]]}, "run_times": ["r²SCAN and HSE06 on the channel's crystal in our DFT code (8 atoms): 322 s on 16 vCPUs (Intel Xeon).", "melt and quench of the insulator on the channel with PET-MAD, 10 runs (289 atoms): 1,170 to 1,772 s each on 16 vCPUs (AMD EPYC, Intel Xeon).", "r²SCAN relaxation of the stack in our DFT code, 10 runs (289 atoms): 226 to 484 s each on 16 vCPUs (Intel Xeon).", "melt, quench and vibrations of the glass with PET-MAD, on its energy's gradient, 6 runs (132 atoms): 6,051 to 6,151 s each on 4 vCPUs (AMD EPYC).", "r²SCAN relaxation of the glass in our DFT code, 6 runs (132 atoms): 72 to 266 s each on 16 vCPUs (AMD EPYC, Intel Xeon).", "levels of the glass in our DFT code, once with HSE06 and twice with dielectric-dependent PBE0, 6 runs (132 atoms): 98 to 280 s each on 16 vCPUs (AMD EPYC, Intel Xeon)."]}